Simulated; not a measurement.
{"formula": "CsPdP2O7", "space_group": "C2", "property": "effective masses", "method": {"name": "r²SCAN without spin–orbit coupling or phonons, as the bare bands' conductivity masses, averaged over each edge's carriers at 300 K", "program": "The DFT code and BoltzTraP2 26.3.1"}, "notes": ["A carrier's mass is the harmonic mean over directions.", "The distance to the next band is the least at one k-point, among the states within 0.1 eV of the edge.", "The moments are held in their order, which a real crystal may have lost at 300 K. Another order, even of nearly the same energy, can halve or double a heavy mass.", "Values are capped at 50 mₑ. A heavier mass is only rough, and the interpolation's noise can make it far too light.", "The remaining notes are on the crystal's structure and ground state.", "r²SCAN can choose the wrong magnetic order, or give one to a crystal that really has none."], "caution": "Some of these results are doubtful; see the notes after them.", "values": {"electron_mass_mₑ": 5.7, "electron_masses_by_direction_mₑ": {"along b": 3.4, "along a": 4.4, "along c": "over 50"}, "electron_density_of_states_mass_mₑ": 6.0, "effective_density_of_conduction_states_at_300_K_per_cm3": 3.7e+20, "distance_to_the_next_conduction_band_of_its_spin_eV": 0.45, "hole_mass_mₑ": 21, "hole_masses_by_direction_mₑ": {"along a": 10, "along b": 22, "along c": "over 50"}, "hole_density_of_states_mass_mₑ": 13, "effective_density_of_valence_states_at_300_K_per_cm3": 1.2e+21, "distance_to_the_next_valence_band_of_its_spin_eV": 0.56}, "structure": {"cell": {"a": 7.245, "b": 8.639, "c": 6.285, "beta": 89.95}, "sites": [["Cs", "2a", 0, 0, 0], ["Pd", "2b", 0, 0.6474, 0.5], ["P", "4c", 0.1932, 0.3217, 0.5747], ["O", "2b", 0, 0.2481, 0.5], ["O", "4c", 0.1566, 0.4872, 0.648], ["O", "4c", 0.173, 0.8122, 0.6165], ["O", "4c", 0.2311, 0.7203, 0.2504]], "relaxed_in": "r²SCAN", "starting_structure": "a calculated one from the Open Quantum Materials Database"}, "ground_state": {"method": "r²SCAN", "program": "dft", "energy_above_hull_meV_per_atom": 28, "magnetic_order": "antiferromagnetic"}, "notes_on_the_results": {"notes": ["Electrons: 3.37 mₑ along b, 4.43 along a and 140 along c, with a harmonic mean of 5.67. Their density-of-states mass, with all bands and valleys, is 6.01 mₑ. At the edge's own wavevector, the next band of its spin lies 0.66 eV higher. Among the states within 0.1 eV of the edge, that vertical distance falls to about 0.45 eV.", "Holes: 10.5 mₑ along a, 22.3 along b and 430 along c, with a harmonic mean of 21.1. Their density-of-states mass, with all bands and valleys, is 13.3 mₑ. At the edge's own wavevector, the next band of its spin lies 0.56 eV lower. Among the states within 0.1 eV of the edge, that vertical distance is no smaller.", "The gap of these bands, 1.12 eV, is well under HSE06's, 2.41, so their edges may be other states than the real ones, or have other shapes.", "The magnetic cell is twice as large as the crystal's primitive cell. That folds the bands, so the next band can be the same one, brought from another wavevector.", "The remaining notes are on the crystal's structure and ground state.", "Without a U, the gap in r²SCAN of a compound with moments on an open d shell can be several times too narrow."], "on_the_method": {"known_error": "We have no test on magnets or on bands as narrow as its electrons' and holes', whose masses depend strongly on the functional, and whose real carriers often hop as small polarons."}}, "run_times": {"this_property": ["r²SCAN single point with band energies, 4 runs (22 atoms, 96 k-points, spin-polarised): from 42 s (bands at 48 k-points) to 2.2 min (bands at 320 k-points) on 16 vCPUs (Intel Xeon), summing to 6.2 min.", "BoltzTraP2, band interpolation and Boltzmann transport (22 atoms, 4 bands, 219 irreducible k-points): 2 s on 4 vCPUs (AMD EPYC).", "Together these used 99 vCPU-minutes."]}}